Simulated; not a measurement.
{"formula": "Ti4PdSi", "space_group": "P4/mcc", "property": "electric field gradients and quadrupole couplings", "method": {"name": "r²SCAN", "program": "our DFT code", "known_error": "In our tests on 74 crystals, none a known magnet or with a U, 83 quadrupole couplings lay typically 10% from the measured ones, but small ones can be far off, and in four salts with nearly degenerate d orbitals Fe's Mössbauer splittings were mostly 1.6 to 3 times too large."}, "notes": ["The gradients are for atoms at rest. Vzz is the tensor's principal value of largest size. A coupling is the size of eQVzz/h, for the isotope's tabulated quadrupole moment Q (Stone, IAEA, INDC(NDS)-0833, 2021).", "The gradient at Pd is what is left of large parts that cancel. In our repeats of gradients over 0.3 × 10²¹ V/m² that passed our other checks, our DFT code's and VASP's sizes differed by over a quarter at 3 of 36 sites of Pd and 12 of 55 of Pt.", "The gradients are those of the magnetic state, whose order, uneven filling of the orbitals or slight distortion can give a site a gradient or an asymmetry that the structure's symmetry forbids. Where it makes a site's atoms differ, the largest is given. An NQR line leaves out the hyperfine field of that order, which would split it.", "The remaining notes are on the crystal's structure and ground state.", "r²SCAN can give a metal moments that are too large, or that the real one lacks, and can choose the wrong order."], "caution": "Some of these results are doubtful; see the notes after them.", "values": {"sites": {"Ti": {"Vzz_1e21_V_per_m2": 0.8, "asymmetry": 0.31, "Vzz_axis": "at right angles to c (towards a neighbouring Ti)", "isotope": "49Ti", "quadrupole_coupling_size_MHz": 4.76, "highest_NQR_line_MHz": 1.01}, "Pd": {"Vzz_1e21_V_per_m2": -8.69, "asymmetry": 0.0, "isotope": "105Pd", "quadrupole_coupling_size_MHz": 139, "highest_NQR_line_MHz": 41.6}, "Si": {"Vzz_1e21_V_per_m2": 4.32, "asymmetry": 0.0}}}, "structure": {"cell": {"a": 6.193, "c": 5.09}, "sites": [["Ti", "8m", 0.1613, 0.3499, 0], ["Pd", "2a", 0, 0, 0.25], ["Si", "2c", 0.5, 0.5, 0.25]], "relaxed_in": "r²SCAN", "starting_structure": "a guess, made by putting other elements into a known structure and scaling its cell"}, "ground_state": {"method": "r²SCAN", "program": "our DFT code", "energy_above_hull_meV_per_atom": 90, "magnetic_order": "antiferromagnetic"}, "notes_on_the_results": {"notes": ["At Pd and Si, a coarser mesh of k-points may change the gradient by up to a quarter, or by 0.04 × 10²¹ V/m² where it is small."]}, "run_times": {"this_property": ["Our DFT code, r²SCAN single point with electric field gradients, 2 runs (12 atoms, spin-polarised): 41 s (432 k-points) and 78 s (1,008 k-points) on 16 vCPUs (AMD EPYC)."]}}